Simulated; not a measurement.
{"material": "RuSb on AlGaAs₂(001)", "family": "metallic compounds on III–V and II–VI semiconductors", "design": {"semiconductor": "AlGaAs2", "face": "(001)", "contact": "RuSb"}, "name": "RuSb on AlGaAs₂(001)", "semiconductor": "AlGaAs2", "semiconductor_face": "(001)", "contact": "RuSb", "contact_structure": "relaxed from COD 9009912", "contact_space_group": "Pnma", "spin": "none, so any magnetic order is left out", "terminating_element": null, "segregated_element": null, "method": "Periodic cells of alternating semiconductor and contact, each with two interfaces and its own orientation of the contact, which takes the strain. The learned potential PET-MAD chose each cell's endings and arrangement. Our DFT code then relaxed all but the semiconductor's middle in r²SCAN (PAW, 480 eV). A barrier joins r²SCAN's Fermi level to the bulk's HSE06 band edges through the electrostatic potential in that middle, with spin–orbit coupling in the valence edge. It and the interface energy are means of the cell's two interfaces. The interface energy is against the bulk semiconductor and the strained contact, whose strain energy is the learned potential's, at the chemical potentials given, which are in the middle of any range that is left free, and against the pure element for any added atoms. That with no reservoir has each cell at the potentials that favour it least, of those that the two crystals allow with the difference between the two mixed elements held as given. A relaxation has settled once its forces are under 0.12 eV/Å and the next step promises under 0.03 eV, or once they are under 0.35 eV/Å and two steps have gained under 0.03 eV.", "check_against_measurements": {"summary": "This method failed its comparison with measurements on such contacts. Against 47 published barriers of cleanly laid contacts on III–V crystals, nearly all pure metals and two on an antimony-covered face, it was 0.30 eV off (root mean square), and 0.19 eV too low on average. The difference between two contacts on one crystal was 0.22 eV off, which is worse than the 0.17 eV of predicting none, though the difference between two semiconductors under one metal did beat that. These compounds, the ordered alloys and interface energies are unchecked. So these values are this method's, and aren't known to be a real contact's.", "properties": {}}, "notes": ["arsenic's chemical potential is against its layers as r²SCAN relaxed them, which lie much further apart than in grey arsenic", "every interface is clean and at 0 K; the search lets the outer 3 to 4 Å of each crystal mix, which for a reactive metal can take up most or all of the contact, as that may be only 11 Å thick", "the search is short and can miss the lowest arrangement, and the barriers have no image lowering or band bending", "the k-mesh is shifted to leave out the zone's centre, so states at a band's very edge aren't sampled; a negative barrier means that the Fermi level lies in the band, and its size is rough", "VASP supplied the band edges' small steps from the k-mesh to the true extrema, and the spin–orbit shift", "the two mixed elements' chemical potentials differ as the energies of formation of AlAs and GaAs do, or as nearly as the contact allows", "AlGaAs₂ is an ordered crystal, which stands for the alloy with equal parts", "a parent compound's calculated gap is 0.2 to 0.4 eV too narrow, so this crystal's is probably narrower than the real alloy's"], "caution": "Some of these results are doubtful; see the notes after them.", "electron_barrier_eV": 1.1, "hole_barrier_eV": 0.64, "hse06_band_gap_eV": 1.74, "interface_energy_J_per_m2": 0.87, "interface_energy_with_no_reservoir_J_per_m2": 1.08, "values_are": "means over the cells", "cells_without_a_result": 0, "barrier_standard_error_eV": 0.1, "barrier_standard_error_is": "from the 0.14 eV by which such a contact's cells usually scatter", "chemical_potentials_against_the_elements_eV": {"Al": -0.79, "Ga": -0.45, "As": -0.45, "Ru": -0.15, "Sb": -0.15}, "cells": [{"contact_face": "(001)", "contact_strains_percent": [5.1, 2.5], "area_angstrom2": 96.7, "formula": "Al24As48Ga30Ru31Sb36", "electron_barrier_eV": 1.01, "hole_barrier_eV": 0.73, "interface_energy_J_per_m2": 0.71, "rough_electron_barriers_at_the_semiconductors_upper_and_lower_faces_from_the_field_in_its_middle_eV": [1.16, 0.86], "k_mesh": [4, 2, 1], "largest_force_eV_per_angstrom": 0.048, "relaxation_settled": true, "thickest_mixed_layer_angstrom": 0.0, "contact_atoms": 67, "contact_atoms_over_3.6_angstrom_from_the_semiconductors": 48, "structure_from_the_learned_potential": {"lattice_angstrom": [[8.029, 0.0, 0.0], [0.0, 12.044, 0.0], [-0.007, 4.312, 38.142]], "species": ["Sb", "Sb", "Sb", "Sb", "Sb", "Sb", "Sb", "Sb", "Ru", "Ru", "Ru", "Ru", "Ru", "Ru", "Ru", "Sb", "Sb", "Sb", "Sb", "Ga", "Ga", "Ga", "Ga", "Ga", "Ga", "As", "As", "As", "As", "As", "As", "Al", "Al", "Al", "Al", "Al", "Al", "As", "As", "As", "As", "As", "As", "Ga", "Ga", "Ga", "Ga", "Ga", "Ga", "As", "As", "As", "As", "As", "As", "Al", "Al", "Al", "Al", "Al", "Al", "As", "As", "As", "As", "As", "As", "Ga", "Ga", "Ga", "Ga", "Ga", "Ga", "As", "As", "As", "As", "As", "As", "Al", "Al", "Al", "Al", "Al", "Al", "As", "As", "As", "As", "As", "As", "Ga", "Ga", "Ga", "Ga", "Ga", "Ga", "As", "As", "As", "As", "As", "As", "Al", "Al", "Al", "Al", "Al", "Al", "As", "As", "As", "As", "As", "As", "Ga", "Ga", "Ga", "Ga", "Ga", "Ga", "Sb", "Sb", "Sb", "Sb", "Sb", "Sb", "Sb", "Sb", "Ru", "Ru", "Ru", "Ru", "Ru", "Ru", "Ru", "Ru", "Sb", "Sb", "Sb", "Sb", "Sb", "Sb", "Sb", "Sb", "Ru", "Ru", "Ru", "Ru", "Ru", "Ru", "Ru", "Ru", "Sb", "Sb", "Sb", "Sb", "Sb", "Sb", "Sb", "Sb", "Ru", "Ru", "Ru", "Ru", "Ru", "Ru", "Ru", "Ru"], "cartesian_positions_angstrom": [[4.016, 6.188, -17.34], [8.027, 6.244, -17.279], [8.031, 0.139, -17.18], [4.017, 0.128, -17.189], [6.042, 9.766, -16.044], [1.981, 9.766, -16.042], [1.984, 3.714, -15.977], [6.04, 3.714, -15.978], [4.011, 8.028, -15.389], [8.023, 7.913, -15.294], [4.012, 2.023, -15.14], [8.027, 2.082, -15.113], [4.013, 5.085, -14.888], [4.013, 10.953, -14.675], [8.026, 10.966, -14.659], [5.958, 6.732, -14.304], [2.063, 6.732, -14.313], [6.015, 0.636, -14.301], [2.011, 0.635, -14.301], [4.017, 3.464, -12.978], [4.011, 8.868, -13.005], [8.026, 8.871, -12.956], [0.002, 3.3, -12.96], [4.007, 11.477, -12.291], [8.021, 11.465, -12.273], [1.992, 3.92, -11.534], [6.043, 3.918, -11.533], [2.013, 8.162, -11.526], [6.014, 8.161, -11.524], [2.002, 0.051, -11.023], [6.015, 0.05, -11.021], [2.002, 6.037, -10.16], [6.029, 6.035, -10.159], [1.997, 2.163, -9.82], [6.033, 2.162, -9.818], [6.016, 9.95, -9.814], [2.014, 9.951, -9.816], [4.015, 6.022, -8.682], [0.002, 6.029, -8.672], [4.015, 2.055, -8.459], [0.001, 2.043, -8.438], [0.001, 9.992, -8.448], [4.015, 9.998, -8.438], [4.016, 4.088, -7.108], [0.001, 4.088, -7.104], [4.016, 7.954, -7.105], [0.001, 7.957, -7.101], [4.016, 0.009, -7.071], [0.001, 12.04, -7.066], [6.022, 0.0, -5.656], [6.023, 4.043, -5.677], [6.023, 8.002, -5.676], [2.01, 0.0, -5.656], [2.01, 4.043, -5.678], [2.01, 8.002, -5.676], [6.022, 10.037, -4.256], [6.022, 2.007, -4.256], [6.022, 6.022, -4.256], [2.007, 10.037, -4.256], [2.007, 2.007, -4.256], [2.007, 6.022, -4.256], [0.0, 10.037, -2.844], [0.0, 2.007, -2.844], [0.0, 6.022, -2.844], [4.015, 10.037, -2.844], [4.015, 2.007, -2.844], [4.015, 6.022, -2.844], [0.0, 0.0, -1.422], [8.029, 4.015, -1.422], [8.029, 8.029, -1.422], [4.015, 12.044, -1.422], [4.015, 4.015, -1.422], [4.015, 8.029, -1.422], [6.022, 0.0, 0.0], [6.022, 4.015, 0.0], [6.022, 8.029, 0.0], [2.007, 0.0, 0.0], [2.007, 4.015, 0.0], [2.007, 8.029, 0.0], [6.022, 10.037, 1.411], [6.022, 2.007, 1.411], [6.022, 6.022, 1.411], [2.007, 10.037, 1.411], [2.007, 2.007, 1.411], [2.007, 6.022, 1.411], [0.0, 10.037, 2.822], [0.0, 2.007, 2.822], [0.0, 6.022, 2.822], [4.015, 10.037, 2.822], [4.015, 2.007, 2.822], [4.015, 6.022, 2.822], [0.0, 0.0, 4.245], [8.029, 4.015, 4.245], [8.029, 8.029, 4.245], [4.015, 12.044, 4.245], [4.015, 4.015, 4.245], [4.015, 8.029, 4.245], [6.022, 0.029, 5.688], [6.023, 3.943, 5.663], [6.022, 8.053, 5.639], [2.008, -0.002, 5.727], [2.008, 3.978, 5.699], [2.008, 8.058, 5.63], [6.023, 5.995, 6.946], [2.008, 6.06, 6.999], [6.022, 10.061, 7.064], [2.007, 9.997, 7.121], [6.022, 1.989, 7.185], [2.007, 1.992, 7.187], [8.013, 6.084, 8.336], [4.031, 6.082, 8.333], [4.036, 9.978, 8.51], [8.007, 9.977, 8.512], [4.017, 2.01, 8.68], [8.026, 2.01, 8.68], [4.753, 7.947, 9.783], [7.291, 7.949, 9.786], [4.025, 4.213, 9.852], [8.017, 4.212, 9.852], [8.019, 11.932, 10.019], [4.015, 11.933, 10.018], [2.005, 4.648, 11.488], [6.02, 4.66, 11.518], [2.003, 11.14, 11.602], [6.016, 11.157, 11.624], [4.035, 7.644, 12.404], [8.002, 7.658, 12.412], [4.012, 1.484, 12.886], [8.021, 1.492, 12.885], [2.01, 9.2, 13.33], [6.004, 9.235, 13.38], [2.006, 3.091, 13.502], [6.013, 3.089, 13.521], [1.998, 6.241, 13.594], [6.016, 6.226, 13.667], [2.0, 0.188, 14.018], [6.019, 0.19, 14.036], [4.001, 4.507, 14.618], [0.006, 4.495, 14.617], [3.999, 10.418, 14.692], [0.006, 10.41, 14.677], [2.001, 1.992, 15.978], [2.005, 7.995, 15.758], [6.014, 1.999, 15.989], [6.01, 8.001, 15.78], [4.009, 0.244, 16.524], [4.004, 6.301, 16.48], [8.024, 0.244, 16.511], [8.026, 6.299, 16.466], [3.998, 9.252, 17.13], [4.002, 3.325, 17.115], [8.029, 9.244, 17.096], [8.026, 3.318, 17.116], [1.997, 11.022, 17.804], [2.002, 5.091, 17.813], [6.023, 11.016, 17.799], [6.016, 5.089, 17.806], [4.008, 1.453, 18.966], [4.009, 7.417, 19.011], [-0.005, 1.434, 18.967], [-0.004, 7.386, 18.983], [1.992, 3.205, 19.658], [1.941, 9.188, 19.73], [6.026, 3.207, 19.654], [6.072, 9.188, 19.724], [2.005, 0.18, 20.267], [2.004, 6.178, 20.348], [6.009, 0.182, 20.264], [6.016, 6.18, 20.345]]}, "structure_relaxed_in_r2scan": {"lattice_angstrom": [[8.029, 0.0, 0.0], [0.0, 12.044, 0.0], [-0.004, 4.383, 38.135]], "species": ["Sb", "Sb", "Sb", "Sb", "Sb", "Sb", "Sb", "Sb", "Ru", "Ru", "Ru", "Ru", "Ru", "Ru", "Ru", "Sb", "Sb", "Sb", "Sb", "Ga", "Ga", "Ga", "Ga", "Ga", "Ga", "As", "As", "As", "As", "As", "As", "Al", "Al", "Al", "Al", "Al", "Al", "As", "As", "As", "As", "As", "As", "Ga", "Ga", "Ga", "Ga", "Ga", "Ga", "As", "As", "As", "As", "As", "As", "Al", "Al", "Al", "Al", "Al", "Al", "As", "As", "As", "As", "As", "As", "Ga", "Ga", "Ga", "Ga", "Ga", "Ga", "As", "As", "As", "As", "As", "As", "Al", "Al", "Al", "Al", "Al", "Al", "As", "As", "As", "As", "As", "As", "Ga", "Ga", "Ga", "Ga", "Ga", "Ga", "As", "As", "As", "As", "As", "As", "Al", "Al", "Al", "Al", "Al", "Al", "As", "As", "As", "As", "As", "As", "Ga", "Ga", "Ga", "Ga", "Ga", "Ga", "Sb", "Sb", "Sb", "Sb", "Sb", "Sb", "Sb", "Sb", "Ru", "Ru", "Ru", "Ru", "Ru", "Ru", "Ru", "Ru", "Sb", "Sb", "Sb", "Sb", "Sb", "Sb", "Sb", "Sb", "Ru", "Ru", "Ru", "Ru", "Ru", "Ru", "Ru", "Ru", "Sb", "Sb", "Sb", "Sb", "Sb", "Sb", "Sb", "Sb", "Ru", "Ru", "Ru", "Ru", "Ru", "Ru", "Ru", "Ru"], "cartesian_positions_angstrom": [[4.015, 6.149, -17.364], [8.027, 6.183, -17.294], [8.029, 0.037, -17.202], [4.014, 0.055, -17.204], [6.04, 9.733, -16.05], [1.988, 9.733, -16.052], [2.0, 3.64, -15.968], [6.026, 3.642, -15.969], [4.015, 7.954, -15.395], [8.026, 7.884, -15.333], [4.015, 1.949, -15.121], [8.027, 2.022, -15.098], [4.012, 5.02, -14.895], [4.013, 10.915, -14.697], [8.03, 10.922, -14.675], [5.974, 6.699, -14.362], [2.052, 6.702, -14.367], [6.012, 0.593, -14.314], [2.015, 0.597, -14.316], [4.015, 3.423, -12.978], [4.014, 8.812, -13.019], [8.028, 8.816, -12.978], [-0.0, 3.243, -12.969], [4.013, 11.366, -12.303], [8.029, 11.392, -12.291], [1.989, 3.933, -11.539], [6.04, 3.934, -11.538], [2.01, 8.159, -11.498], [6.018, 8.16, -11.498], [2.01, 0.062, -11.063], [6.017, 0.062, -11.063], [2.0, 6.04, -10.149], [6.028, 6.041, -10.149], [1.994, 2.167, -9.833], [6.035, 2.166, -9.833], [6.014, 9.965, -9.82], [2.014, 9.965, -9.82], [4.014, 6.033, -8.671], [-0.0, 6.031, -8.66], [4.014, 2.074, -8.464], [-0.0, 2.054, -8.438], [-0.0, 10.015, -8.446], [4.014, 10.027, -8.435], [4.014, 4.1, -7.106], [-0.0, 4.093, -7.1], [4.014, 7.971, -7.111], [-0.0, 7.97, -7.108], [4.014, 0.031, -7.075], [-0.0, 12.055, -7.067], [6.02, 0.005, -5.663], [6.02, 4.041, -5.68], [6.021, 8.009, -5.683], [2.009, 0.005, -5.662], [2.009, 4.041, -5.68], [2.008, 8.009, -5.683], [6.022, 10.037, -4.256], [6.022, 2.007, -4.256], [6.022, 6.022, -4.256], [2.007, 10.037, -4.256], [2.007, 2.007, -4.256], [2.007, 6.022, -4.256], [0.0, 10.037, -2.844], [0.0, 2.007, -2.844], [0.0, 6.022, -2.844], [4.015, 10.037, -2.844], [4.015, 2.007, -2.844], [4.015, 6.022, -2.844], [0.0, 0.0, -1.422], [8.029, 4.015, -1.422], [8.029, 8.029, -1.422], [4.015, 12.044, -1.422], [4.015, 4.015, -1.422], [4.015, 8.029, -1.422], [6.022, 0.0, 0.0], [6.022, 4.015, 0.0], [6.022, 8.029, 0.0], [2.007, 0.0, 0.0], [2.007, 4.015, 0.0], [2.007, 8.029, 0.0], [6.022, 10.037, 1.411], [6.022, 2.007, 1.411], [6.022, 6.022, 1.411], [2.007, 10.037, 1.411], [2.007, 2.007, 1.411], [2.007, 6.022, 1.411], [0.0, 10.037, 2.822], [0.0, 2.007, 2.822], [0.0, 6.022, 2.822], [4.015, 10.037, 2.822], [4.015, 2.007, 2.822], [4.015, 6.022, 2.822], [0.0, 0.0, 4.245], [8.029, 4.015, 4.245], [8.029, 8.029, 4.245], [4.015, 12.044, 4.245], [4.015, 4.015, 4.245], [4.015, 8.029, 4.245], [6.022, 0.02, 5.682], [6.022, 3.945, 5.649], [6.022, 8.047, 5.632], [2.007, -0.009, 5.714], [2.007, 3.978, 5.68], [2.007, 8.05, 5.623], [6.022, 5.989, 6.956], [2.007, 6.047, 6.998], [6.022, 10.049, 7.072], [2.006, 9.99, 7.12], [6.022, 1.992, 7.17], [2.006, 1.994, 7.169], [8.018, 6.072, 8.341], [4.026, 6.07, 8.339], [4.032, 9.954, 8.513], [8.011, 9.952, 8.514], [4.015, 2.004, 8.655], [8.027, 2.004, 8.657], [4.759, 7.927, 9.816], [7.284, 7.926, 9.823], [4.025, 4.185, 9.863], [8.015, 4.186, 9.863], [8.019, 11.933, 9.99], [4.021, 11.934, 9.989], [2.006, 4.7, 11.459], [6.02, 4.72, 11.489], [2.006, 11.18, 11.569], [6.019, 11.19, 11.596], [4.026, 7.644, 12.402], [8.011, 7.639, 12.416], [4.013, 1.497, 12.916], [8.024, 1.492, 12.917], [2.012, 9.257, 13.335], [6.011, 9.279, 13.387], [2.003, 3.189, 13.52], [6.021, 3.192, 13.539], [2.011, 6.24, 13.621], [6.011, 6.25, 13.681], [2.006, 0.22, 14.007], [6.016, 0.229, 14.024], [4.005, 4.538, 14.631], [0.004, 4.543, 14.626], [4.0, 10.408, 14.7], [0.007, 10.406, 14.688], [2.004, 1.951, 15.984], [2.009, 8.001, 15.76], [6.016, 1.956, 15.997], [6.012, 8.014, 15.785], [4.01, 0.205, 16.538], [4.012, 6.282, 16.524], [8.024, 0.21, 16.526], [8.023, 6.281, 16.519], [4.001, 9.235, 17.145], [4.007, 3.274, 17.065], [8.035, 9.228, 17.104], [8.028, 3.27, 17.061], [1.993, 11.028, 17.82], [2.005, 5.103, 17.813], [6.027, 11.024, 17.817], [6.015, 5.098, 17.814], [4.009, 1.434, 18.964], [4.008, 7.404, 19.027], [-0.005, 1.436, 18.965], [-0.003, 7.398, 19.003], [2.002, 3.227, 19.634], [1.964, 9.216, 19.764], [6.017, 3.226, 19.635], [6.055, 9.214, 19.759], [2.001, 0.204, 20.284], [1.996, 6.205, 20.342], [6.018, 0.206, 20.282], [6.023, 6.206, 20.34]]}}, {"contact_face": "(001)", "contact_strains_percent": [-0.9, -3.4], "area_angstrom2": 64.5, "formula": "Al16As34Ga19Ru22Sb26", "electron_barrier_eV": 1.18, "hole_barrier_eV": 0.55, "interface_energy_J_per_m2": 1.03, "k_mesh": [6, 2, 1], "largest_force_eV_per_angstrom": 0.047, "relaxation_settled": true, "thickest_mixed_layer_angstrom": 0.8, "contact_atoms": 48, "contact_atoms_over_3.6_angstrom_from_the_semiconductors": 30, "structure_from_the_learned_potential": {"lattice_angstrom": [[4.015, 4.015, 0.0], [-8.029, 8.029, 0.0], [2.471, 0.62, 39.124]], "species": ["Ru", "Ru", "Ru", "Ru", "Ru", "Ru", "Sb", "Sb", "Sb", "Ga", "Sb", "Sb", "Ga", "Ga", "As", "As", "As", "As", "Al", "Al", "Al", "Al", "As", "As", "As", "As", "Ga", "Ga", "Ga", "Ga", "As", "As", "As", "As", "Al", "Al", "Al", "Al", "As", "As", "As", "As", "Ga", "Ga", "Ga", "Ga", "As", "As", "As", "As", "Al", "Al", "Al", "Al", "As", "As", "As", "As", "Ga", "Ga", "Ga", "Ga", "As", "As", "As", "As", "Al", "Al", "Al", "Al", "As", "As", "As", "As", "Ga", "Ga", "Ga", "As", "Ga", "As", "Sb", "Sb", "Sb", "Ru", "Ru", "Ru", "Ru", "Sb", "Sb", "Sb", "Sb", "Sb", "Sb", "Ru", "Ru", "Ru", "Ru", "Ru", "Ru", "Sb", "Sb", "Sb", "Sb", "Sb", "Sb", "Ru", "Ru", "Ru", "Ru", "Ru", "Ru", "Sb", "Sb", "Sb", "Sb", "Sb", "Sb"], "cartesian_positions_angstrom": [[-2.79, 7.539, -16.298], [-0.169, 4.896, -16.352], [-5.65, 10.3, -16.175], [-2.097, 2.855, -15.803], [-4.884, 5.612, -15.767], [-7.585, 8.269, -15.487], [-4.952, 8.116, -14.892], [-2.402, 5.348, -14.92], [0.294, 2.772, -14.692], [-1.484, 8.074, -13.961], [0.403, 6.092, -13.895], [-4.095, 11.335, -13.118], [-4.239, 8.674, -12.423], [0.083, 3.958, -12.329], [-2.16, 3.982, -11.501], [-2.076, 8.085, -11.504], [-6.237, 8.084, -11.235], [2.163, 4.005, -11.173], [-2.028, 5.988, -10.093], [-5.991, 6.01, -9.963], [-1.953, 2.139, -9.922], [1.966, 2.012, -9.77], [-0.023, 6.032, -8.602], [-3.981, 6.025, -8.568], [-3.976, 9.994, -8.499], [-0.034, 2.045, -8.414], [0.002, 8.024, -7.147], [-3.995, 7.997, -7.083], [-0.018, 4.082, -7.074], [-4.016, 12.023, -7.075], [-1.984, 8.024, -5.673], [-6.012, 8.022, -5.666], [2.001, 4.02, -5.661], [-2.029, 4.023, -5.669], [-2.007, 6.022, -4.256], [-2.007, 10.037, -4.256], [2.007, 2.007, -4.256], [2.007, 6.022, -4.256], [0.0, 6.022, -2.844], [-4.015, 6.022, -2.844], [-4.015, 10.037, -2.844], [0.0, 2.007, -2.844], [0.0, 8.029, -1.422], [-4.015, 8.029, -1.422], [0.0, 0.0, -1.422], [0.0, 4.015, -1.422], [-2.007, 8.029, 0.0], [-6.022, 8.029, 0.0], [2.007, 4.015, 0.0], [-2.007, 4.015, 0.0], [-2.007, 6.022, 1.411], [-2.007, 10.037, 1.411], [2.007, 2.007, 1.411], [2.007, 6.022, 1.411], [0.0, 6.022, 2.822], [-4.015, 6.022, 2.822], [-4.015, 10.037, 2.822], [0.0, 2.007, 2.822], [0.0, 8.029, 4.245], [-4.015, 8.029, 4.245], [0.0, 0.0, 4.245], [0.0, 4.015, 4.245], [-1.969, 7.978, 5.656], [-6.048, 8.043, 5.621], [1.994, 4.042, 5.696], [-2.001, 3.983, 5.719], [-2.061, 10.029, 6.957], [1.881, 2.0, 7.059], [-1.911, 5.996, 7.128], [-1.95, 1.997, 7.222], [-4.045, 6.214, 8.299], [-4.061, 9.875, 8.356], [0.033, 2.172, 8.631], [0.013, 6.032, 8.759], [-7.915, 7.961, 9.474], [-4.202, 4.262, 9.602], [-3.962, 7.988, 9.97], [2.378, 3.772, 11.204], [0.479, 5.441, 11.23], [-2.108, 8.943, 11.356], [-6.323, 7.727, 11.69], [-0.893, 2.451, 12.073], [-3.496, 4.931, 12.023], [-3.702, 7.551, 12.567], [1.593, 2.196, 12.833], [3.663, 4.143, 13.357], [0.864, 6.793, 13.46], [-4.199, 9.633, 14.109], [-1.631, 7.047, 14.137], [1.07, 4.306, 14.253], [-4.629, 6.668, 14.993], [0.868, 1.322, 15.345], [-1.972, 4.001, 15.409], [-0.496, 8.293, 16.071], [-2.991, 10.808, 16.054], [2.334, 5.495, 16.125], [-2.491, 6.263, 16.608], [-4.966, 8.76, 16.641], [0.274, 3.529, 16.692], [-2.543, 8.721, 17.621], [2.83, 3.285, 17.493], [0.103, 6.087, 17.474], [-3.632, 5.038, 18.65], [-6.276, 7.62, 18.576], [-0.915, 2.265, 18.656], [-3.815, 7.542, 19.548], [1.648, 2.077, 19.465], [-1.092, 4.838, 19.43], [-1.791, 9.547, 20.112], [3.65, 4.096, 20.029], [0.911, 6.85, 20.006], [-1.605, 7.009, 20.869], [-4.292, 9.657, 21.023], [1.11, 4.297, 20.788], [-4.664, 6.714, 22.125], [0.82, 1.306, 21.99], [-1.837, 4.04, 21.945]]}, "structure_relaxed_in_r2scan": {"lattice_angstrom": [[4.015, 4.015, 0.0], [-8.029, 8.029, 0.0], [2.429, 0.537, 39.148]], "species": ["Ru", "Ru", "Ru", "Ru", "Ru", "Ru", "Sb", "Sb", "Sb", "Ga", "Sb", "Sb", "Ga", "Ga", "As", "As", "As", "As", "Al", "Al", "Al", "Al", "As", "As", "As", "As", "Ga", "Ga", "Ga", "Ga", "As", "As", "As", "As", "Al", "Al", "Al", "Al", "As", "As", "As", "As", "Ga", "Ga", "Ga", "Ga", "As", "As", "As", "As", "Al", "Al", "Al", "Al", "As", "As", "As", "As", "Ga", "Ga", "Ga", "Ga", "As", "As", "As", "As", "Al", "Al", "Al", "Al", "As", "As", "As", "As", "Ga", "Ga", "Ga", "As", "Ga", "As", "Sb", "Sb", "Sb", "Ru", "Ru", "Ru", "Ru", "Sb", "Sb", "Sb", "Sb", "Sb", "Sb", "Ru", "Ru", "Ru", "Ru", "Ru", "Ru", "Sb", "Sb", "Sb", "Sb", "Sb", "Sb", "Ru", "Ru", "Ru", "Ru", "Ru", "Ru", "Sb", "Sb", "Sb", "Sb", "Sb", "Sb"], "cartesian_positions_angstrom": [[-2.872, 7.746, -16.281], [-0.023, 4.843, -16.342], [-5.517, 10.331, -16.076], [-2.136, 2.983, -15.826], [-4.791, 5.576, -15.796], [-7.551, 8.27, -15.477], [-5.006, 8.042, -14.808], [-2.272, 5.51, -15.041], [0.302, 2.728, -14.69], [-1.474, 8.113, -13.956], [0.444, 6.104, -13.893], [-4.175, 11.275, -13.154], [-4.277, 8.632, -12.336], [0.044, 3.946, -12.323], [-2.2, 3.977, -11.489], [-2.077, 8.07, -11.49], [-6.303, 8.063, -11.205], [2.132, 3.978, -11.176], [-2.02, 5.971, -10.07], [-5.999, 6.005, -9.944], [-1.955, 2.126, -9.925], [1.973, 1.989, -9.763], [-0.018, 6.02, -8.588], [-3.98, 6.017, -8.556], [-3.976, 9.986, -8.476], [-0.034, 2.043, -8.414], [0.003, 8.018, -7.139], [-4.0, 7.99, -7.074], [-0.021, 4.069, -7.066], [-4.017, 12.022, -7.073], [-1.986, 8.022, -5.676], [-6.017, 8.022, -5.665], [1.999, 4.019, -5.663], [-2.03, 4.023, -5.668], [-2.007, 6.022, -4.256], [-2.007, 10.037, -4.256], [2.007, 2.007, -4.256], [2.007, 6.022, -4.256], [0.0, 6.022, -2.844], [-4.015, 6.022, -2.844], [-4.015, 10.037, -2.844], [0.0, 2.007, -2.844], [0.0, 8.029, -1.422], [-4.015, 8.029, -1.422], [0.0, 0.0, -1.422], [0.0, 4.015, -1.422], [-2.007, 8.029, 0.0], [-6.022, 8.029, 0.0], [2.007, 4.015, 0.0], [-2.007, 4.015, 0.0], [-2.007, 6.022, 1.411], [-2.007, 10.037, 1.411], [2.007, 2.007, 1.411], [2.007, 6.022, 1.411], [0.0, 6.022, 2.822], [-4.015, 6.022, 2.822], [-4.015, 10.037, 2.822], [0.0, 2.007, 2.822], [0.0, 8.029, 4.245], [-4.015, 8.029, 4.245], [0.0, 0.0, 4.245], [0.0, 4.015, 4.245], [-1.974, 7.986, 5.644], [-6.049, 8.05, 5.623], [1.994, 4.048, 5.692], [-2.003, 3.987, 5.709], [-2.064, 10.03, 6.952], [1.868, 2.008, 7.058], [-1.92, 6.008, 7.107], [-1.96, 2.005, 7.216], [-4.041, 6.236, 8.286], [-4.063, 9.894, 8.35], [0.019, 2.207, 8.626], [-0.012, 6.02, 8.747], [-7.908, 7.989, 9.464], [-4.207, 4.262, 9.563], [-3.988, 8.012, 9.972], [2.354, 3.821, 11.179], [0.413, 5.433, 11.266], [-2.083, 8.917, 11.338], [-6.312, 7.649, 11.651], [-0.863, 2.452, 12.112], [-3.428, 4.956, 11.999], [-3.713, 7.568, 12.57], [1.649, 2.173, 12.817], [3.71, 4.124, 13.326], [0.872, 6.814, 13.431], [-4.168, 9.632, 14.144], [-1.615, 7.054, 14.115], [1.126, 4.318, 14.228], [-4.618, 6.656, 15.005], [0.868, 1.287, 15.337], [-1.929, 4.014, 15.364], [-0.456, 8.261, 16.067], [-2.979, 10.8, 16.1], [2.331, 5.518, 16.149], [-2.473, 6.27, 16.57], [-4.953, 8.758, 16.637], [0.322, 3.502, 16.644], [-2.515, 8.706, 17.63], [2.843, 3.292, 17.526], [0.082, 6.051, 17.452], [-3.588, 5.046, 18.611], [-6.246, 7.618, 18.624], [-0.869, 2.281, 18.624], [-3.771, 7.537, 19.597], [1.683, 2.085, 19.542], [-1.057, 4.822, 19.456], [-1.719, 9.487, 20.104], [3.634, 4.155, 20.042], [0.92, 6.825, 19.933], [-1.568, 6.968, 20.899], [-4.204, 9.709, 21.053], [1.115, 4.294, 20.814], [-4.578, 6.758, 22.059], [0.884, 1.296, 22.016], [-1.931, 3.91, 21.932]]}}], "notes_on_the_results": {"notes": ["the search could add or remove atoms at the chemical potentials given, as if from a reservoir, and the interface energy includes what that gained; had the two crystals been their only source, with pure elements left over or the alloy's proportions shifted, the same cells would give 1.08 J/m², or less if those elements reacted in turn", "along (001) this ordered alloy is a stack of pure planes, and the search tried only three of each face's four endings, so which parent compound's layer meets the contact, and a surplus of up to a plane, may come from that limit or from only a slight preference"]}, "run_times": ["structure search with the learned potential PET-MAD, 2 runs (117 to 169 atoms): 714 to 829 s each on 16 vCPUs (AMD EPYC).", "r²SCAN relaxation in our DFT code, 2 runs (117 to 169 atoms): 200 to 536 s each on 16 vCPUs (AMD EPYC, Intel Xeon).", "r²SCAN single point in our DFT code (169 atoms): 295 s on 60 vCPUs (AMD EPYC).", "r²SCAN single point in our DFT code (117 atoms): 240 s on 16 vCPUs (Intel Xeon)."]}